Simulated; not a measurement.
{"formula": "BaPdSeO6", "space_group": "P312", "property": "band gap", "method": {"name": "HSE06, without phonons or spin–orbit coupling, but for the values that name the coupling", "program": "dft", "known_error": "We have no test on such crystals, and in our tests on nine compounds of Pd, Pt or Ir without moments, none an oxide, fluoride or chloride, HSE06 missed the measured gap by 0.3 eV on average, either way."}, "notes": ["If this gap lies between the filled and the empty d levels of Pd, excitations within that shell can absorb light far below it.", "HSE06's band edges were sought on its k-mesh, at points where the ground state's bands lie at or near their edges, and where its own levels pointed to a narrower gap. So a place that symmetry doesn't fix is usually taken from those bands, and is only rough.", "Coordinates of k are in the reciprocal axes of the conventional cell."], "structure": {"cell": {"a": 5.055, "c": 5.807}, "sites": [["Ba", "1a", 0, 0, 0], ["Pd", "1d", "1/3", "2/3", 0.5], ["Se", "1f", "2/3", "1/3", 0.5], ["O", "6l", 0.3886, 0.0277, 0.6796]], "relaxed_in": "r²SCAN", "starting_structure": "a calculated one from the Alexandria database"}, "values": {"band_gap_eV": 3.24, "gap_type": "direct", "valence_top_at": "near k = (0.33, 0.33, 0.02)", "conduction_bottom_at": "near k = (0.33, 0.33, 0.02)", "least_direct_gap_eV": 3.24, "band_gap_with_spin_orbit_eV": 3.19}, "ground_state": {"method": "r²SCAN", "program": "dft", "energy_above_hull_meV_per_atom": 113, "band_gap_eV": 1.94, "magnetic_order": "none"}, "notes_on_the_results": {"notes": ["The gap with spin–orbit coupling is HSE06's, less the 0.05 eV that the coupling takes from the gap in r²SCAN on this structure."]}, "run_times": {"this_property": ["HSE06 single point with band energies (9 atoms, 81 k-points, bands at 5 k-points): 25 s on 16 vCPUs (AMD EPYC).", "r²SCAN+SOC single point with band energies (9 atoms, 81 k-points, with a search for the band edges over many further k-points): 16 s on 16 vCPUs (AMD EPYC).", "Together these used 11 vCPU-minutes.", "Of these, the runs added for a study of the band edges with spin–orbit coupling (methods run: r²SCAN+SOC) used 4.3 vCPU-minutes.", "A calculation may also rest on runs that weren't added for it."]}}